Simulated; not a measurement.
{"formula": "Tl2CeSmS4", "space_group": "P2/m", "property": "band gap", "method": {"name": "HSE06, without phonons or spin–orbit coupling", "program": "our DFT code", "known_error": "We have no test on such magnets, and in our tests on 44 magnetic insulators of 3d metals HSE06 missed the measured gap by 0.7 eV on average."}, "notes": ["The least direct gap is taken within one spin.", "Spin–orbit coupling, which is left out, may narrow this gap.", "In our tests on 202 insulators with thallium, it took 0.15 eV off the gap in the median, and up to 1.0.", "Real 4f levels can lie within the gap, and absorb light below it.", "HSE06 with spin–orbit coupling isn't set up here for magnets.", "Coordinates of k are in the reciprocal axes of the conventional cell.", "The remaining notes are on the crystal's structure and ground state.", "Sm is calculated as trivalent, with its 4f electrons held in the core, so their moment and levels are left out. Its PAW file is pslibrary's, regenerated with an added f projector that was set by agreement with VASP.", "r²SCAN leaves the 4f electron of trivalent Ce at the Fermi level, which can make an insulator a metal. A partly filled 4f shell has several states in r²SCAN, and a calculation can end in one that is up to 0.1 eV per atom above the lowest. Sm's empty 4f level may really lie below the conduction band, and narrow the gap.", "r²SCAN+rVV10 can choose the wrong magnetic order, or give one to a crystal that really has none."], "caution": "The crystal's structure or ground state is in some doubt; see the notes after the results.", "values": {"band_gap_eV": 2.3, "gap_type": "between opposite spins", "valence_top_at": "zone-boundary point k = (0, 0, 0.5)", "conduction_bottom_at": "zone-boundary point k = (0.5, 0.5, −0.5)", "least_direct_gap_eV": 2.46, "least_direct_gap_at": "zone-boundary point k = (0, 0, 0.5)", "band_gap_with_spin_orbit_eV": null}, "structure": {"cell": {"a": 7.17, "b": 4.137, "c": 7.786, "beta": 107.83}, "sites": [["Tl", "1a", 0, 0, 0], ["Tl", "1e", 0.5, 0.5, 0], ["Ce", "1f", 0, 0.5, 0.5], ["Sm", "1g", 0.5, 0, 0.5], ["S", "2m", 0.2399, 0, 0.7061], ["S", "2n", 0.2693, 0.5, 0.2952]], "relaxed_in": "r²SCAN+rVV10", "starting_structure": "a calculated one from the Alexandria database"}, "ground_state": {"method": "r²SCAN+rVV10", "program": "our DFT code", "energy_above_hull_meV_per_atom": 1, "band_gap_eV": 0.8, "magnetic_order_without_the_4f_moments_of_Sm": "ferromagnetic", "kind_of_order_is_decided_in_this_method": false}, "notes_on_the_results": {"notes": ["The valence top is in the minority spin, and the conduction bottom in the other.", "The remaining notes are on the crystal's structure and ground state.", "The magnetic order is undecided, since the lowest states are too close to rank with confidence.", "The magnetic order is in doubt, since the runs that ranked the orders may have filled the orbitals differently."]}, "run_times": {"this_property": ["Our DFT code, HSE06 single point with band energies (8 atoms, 45 k-points, bands at 9 k-points, spin-polarised): 5.3 min on 16 vCPUs (Intel Xeon)."]}}